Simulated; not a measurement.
{"formula": "Ag2In", "space_group": "Cmcm", "property": "electric field gradients and quadrupole couplings", "method": {"name": "r²SCAN", "program": "dft", "known_error": "In our tests on 74 crystals, 83 quadrupole couplings of various elements lay typically 10% from the measured ones, and within 25% four times in five, though small ones can be far off."}, "notes": ["The gradients are for atoms at rest. Vzz is the tensor's principal value of largest size. A coupling is the size of eQVzz/h, for the isotope's tabulated quadrupole moment Q (Stone, IAEA, INDC(NDS)-0833, 2021).", "Spin–orbit coupling is left out, which can move the gradients at and beside In. In our tests it moved some heavy elements' by next to nothing, and Bi's in Bi₂Se₃ by over half."], "caution": "Some of these results are doubtful; see the notes after them.", "structure": {"cell": {"a": 8.97, "b": 5.239, "c": 4.833}, "sites": [["Ag", "8g", 0.1704, 0.1721, 0.25], ["In", "4c", 0, 0.6861, 0.25]], "relaxed_in": "r²SCAN", "starting_structure": "a calculated one from the Alexandria database"}, "values": {"sites": {"Ag": {"Vzz_1e21_V_per_m2": 0.93, "asymmetry": 0.01}, "In": {"Vzz_1e21_V_per_m2": 3.38, "asymmetry": 0.98, "isotope": "115In", "quadrupole_coupling_size_MHz": 63.0, "highest_NQR_line_MHz": 9.63}}}, "ground_state": {"method": "r²SCAN", "program": "dft", "energy_above_hull_meV_per_atom": 5, "magnetic_order": "none"}, "notes_on_the_results": {"notes": ["At In, a coarser mesh of k-points changes the gradient by 8%.", "By Löwdin's projections, In's p orbital along the axis of Vzz holds 0.82 electrons, and the two across it 0.88 each on average. These counts move charge from anions to cations, so they compare only between sites with like neighbours, and to about 0.03 electron. In our tests an imbalance of under 0.2 electron followed the gradient poorly.", "At Ag, a coarser mesh of k-points may change the gradient by up to a quarter, or by 0.04 × 10²¹ V/m² where it is small.", "Where the asymmetry is near 1, Vzz's sign and axis say little.", "The remaining notes are on the crystal's structure and ground state.", "Learned potentials relaxed some other structures of this formula and put them higher, and DFT didn't calculate them, so one may still be lower."]}, "run_times": {"this_property": ["r²SCAN single point with electric field gradients (6 atoms, 3,402 k-points): 15 s on 16 vCPUs (AMD EPYC).", "r²SCAN single point with electric field gradients (6 atoms, 1,680 k-points): 29 s on 4 vCPUs (AMD EPYC).", "r²SCAN single point (6 atoms, 800 k-points): 30 s on 16 vCPUs (AMD EPYC).", "Together these used 14 vCPU-minutes."]}}